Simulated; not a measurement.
{"formula": "BaSrNi", "space_group": "C2/m", "property": "electric field gradients and quadrupole couplings", "method": {"name": "r²SCAN+rVV10", "program": "our DFT code", "known_error": "In our tests on 74 crystals, none a known magnet or with a U, 83 quadrupole couplings lay typically 10% from the measured ones, but small ones can be far off, and in four salts with nearly degenerate d orbitals Fe's Mössbauer splittings were mostly 1.6 to 3 times too large."}, "notes": ["The gradients are for atoms at rest. Vzz is the tensor's principal value of largest size. A coupling is the size of eQVzz/h, for the isotope's tabulated quadrupole moment Q (Stone, IAEA, INDC(NDS)-0833, 2021).", "The gradient at Ni is less sure than the known error says. In our repeats of gradients over 0.3 × 10²¹ V/m² that passed our other checks, our DFT code's and VASP's sizes differed by over a quarter at 17 of 48 sites of Ni and 12 of 44 of Ir, against 4% of all others.", "The gradients are those of the magnetic state, whose order, uneven filling of the orbitals or slight distortion can give a site a gradient or an asymmetry that the structure's symmetry forbids. Where it makes a site's atoms differ, the largest is given. An NQR line leaves out the hyperfine field of that order, which would split it.", "The remaining notes are on the crystal's structure and ground state.", "r²SCAN+rVV10 can give a metal moments that are too large, or that the real one lacks, and can choose the wrong order."], "caution": "Some of these results are doubtful; see the notes after them.", "values": {"sites": {"Ba": {"Vzz_1e21_V_per_m2": -5.27, "asymmetry": 0.31, "Vzz_axis": "at 26° to its shortest bond (to Ni)", "isotope": "137Ba", "quadrupole_coupling_size_MHz": 30.1, "highest_NQR_line_MHz": 15.3}, "Sr": {"Vzz_1e21_V_per_m2": 4.62, "asymmetry": 0.53, "isotope": "87Sr", "quadrupole_coupling_size_MHz": 34.1, "highest_NQR_line_MHz": 5.55}, "Ni": {"Vzz_1e21_V_per_m2": 1.49, "asymmetry": 0.88, "isotope": "61Ni", "quadrupole_coupling_size_MHz": 5.85, "highest_NQR_line_MHz": 3.28}}}, "structure": {"cell": {"a": 16.101, "b": 4.235, "c": 7.158, "beta": 101.84}, "sites": [["Ba", "4i", 0.0908, 0, 0.2782], ["Sr", "4i", 0.3342, 0, 0.2146], ["Ni", "4i", 0.255, 0, 0.5612]], "relaxed_in": "r²SCAN+rVV10", "starting_structure": "a calculated one from the Alexandria database"}, "ground_state": {"method": "r²SCAN+rVV10", "program": "our DFT code", "energy_above_hull_meV_per_atom": 44, "magnetic_order": "antiferromagnetic"}, "notes_on_the_results": {"notes": ["At Sr and Ni, a coarser mesh of k-points may change the gradient by up to a quarter, or by 0.04 × 10²¹ V/m² where it is small.", "Where the asymmetry is near 1, Vzz's sign and axis say little."]}, "run_times": {"this_property": ["Our DFT code, r²SCAN+rVV10 single point with electric field gradients (12 atoms, 400 k-points, spin-polarised): 18 min on 32 vCPUs (AMD EPYC).", "Our DFT code, r²SCAN+rVV10 single point with electric field gradients (12 atoms, 225 k-points, spin-polarised): 16 min on 16 vCPUs (AMD EPYC).", "Together these used 14 vCPU-hours."]}}